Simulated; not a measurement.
{"formula": "Sr2Ni3CuAs4", "space_group": "P-4m2", "property": "Bader charges", "method": {"name": "r²SCAN, with Bader's analysis of the density", "program": "our DFT code", "known_error": "In our tests on over 100 crystals, our DFT code's and VASP's mean charges of an element differed by 0.01 e in the median, and by about 0.3 e at most, in perchlorates, where our DFT code's match a calculation with all the electrons."}, "notes": ["Sites are numbered by element in the order of the structure's list, and are given only where an element's atoms differ by 0.05 e or more.", "A Bader charge is not an oxidation state: in a salt it's usually smaller, and in an alloy it also counts how the atoms share the space.", "Our own script averages the atoms' charges, and gives any maximum of the density on a bond between two like atoms of a non-metal or metalloid to those atoms.", "Electrons between the atoms, as in an electride, count as an atom's unless the density has a maximum there."], "structure": {"cell": {"a": 4.242, "c": 9.713}, "sites": [["Sr", "2g", 0, 0.5, 0.25], ["Ni", "1a", 0, 0, 0], ["Ni", "2g", 0, 0.5, 0.6149], ["Cu", "1b", 0.5, 0.5, 0], ["As", "1c", 0.5, 0.5, 0.5], ["As", "1d", 0, 0, 0.5], ["As", "2g", 0, 0.5, 0.8664]], "relaxed_in": "r²SCAN", "starting_structure": "a calculated one from the Alexandria database"}, "values": {"mean_charges_e": {"Sr": 1.38, "Ni": -0.09, "Cu": 0.1, "As": -0.65}, "charges_of_unlike_sites_e": {"Ni1": -0.02, "Ni2": -0.12, "As1": -0.45, "As2": -0.45, "As3": -0.86}, "mean_basin_volumes_Å3": {"Sr": 17.1, "Ni": 14.0, "Cu": 14.0, "As": 21.2}}, "ground_state": {"method": "r²SCAN", "program": "our DFT code", "energy_above_hull_meV_per_atom": 15, "magnetic_order": "none"}, "run_times": {"this_property": ["Our DFT code, r²SCAN single point with Bader charges (10 atoms, 486 k-points): 53 s on 4 vCPUs (AMD EPYC)."]}}